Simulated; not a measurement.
{"formula": "CuV2O6", "space_group": "P-1", "property": "a calculation that gave no result", "of": {"calculation": "a search for hops corrected by DFT", "settings": {"ion": "Cu", "by": "interstitial", "directions": 1}}, "method": {"name": "a search for hops corrected by DFT, for the crystal as relaxed in r²SCAN", "program": "UPET 0.3.1, and the DFT code"}, "notes": ["The remaining notes are on the crystal's structure and ground state.", "r²SCAN can choose the wrong magnetic order, or give one to a crystal that really has none."], "caution": "The crystal's structure or ground state is in some doubt; see the notes after the results.", "structure": {"cell": {"a": 3.592, "b": 4.904, "c": 6.68, "alpha": 77.59, "beta": 86.51, "gamma": 73.87}, "sites": [["Cu", "1a", 0, 0, 0], ["V", "2i", 0.2122, 0.5481, 0.681], ["O", "2i", 0.0808, 0.8652, 0.752], ["O", "2i", 0.2856, 0.2826, 0.8877], ["O", "2i", 0.2734, 0.4686, 0.3986]], "relaxed_in": "r²SCAN", "starting_structure": "a calculated one from the Materials Project"}, "ground_state": {"method": "r²SCAN", "program": "dft", "energy_above_hull_meV_per_atom": 0, "magnetic_order": "ferromagnetic", "kind_of_order_is_decided_in_this_method": false}, "notes_on_the_results": {"notes": ["No barrier is given for interstitial Cu, since DFT didn't settle the saddle in 10 steps from the learned potential's structure. The search ran in the learned potential PET-OMat, in a supercell of 54 atoms that repeats every 8.6 Å, with the crystal's lattice held. The interstitial is made by adding Cu²⁺, against a uniform background charge. As the potential relaxes it in this supercell, without DFT, the interstitial can rest in several forms. Form A is at (0.50, 0.00, 0.50), with 4 O at 1.97 to 2.28 Å, 2 more O at 2.53 Å and 6 V at 2.85 to 3.25 Å. Form B, which is 0.14 eV higher, is at (0.44, 0.06, 0.20), with 4 O at 1.94 to 2.14 Å, 1 more O at 2.52 Å and 3 V at 2.83 to 2.97 Å. Form C, which is 0.35 eV higher, is at (0.50, 0.50, 0.00), with 2 O at 1.83 Å and 2 V at 2.53 Å. In r²SCAN, form B is the lowest, and form A is 0.18 eV higher. Energies are counted from the interstitial's lowest form, and the potential's values, in the same supercell, are in brackets. Those, and the lengths of the hops, come from structures that the potential relaxed and DFT didn't. The interstitial's hops calculated in r²SCAN are one from form B to form A, of 1.98 Å, with its saddle at 0.34 eV (0.23); one from form B to form B, of 2.80 Å, at 1.38 eV (0.28). DFT's steps broke off before they had settled the saddle at 0.34 eV, so that energy is only the last step's, and is no result. The potential's own energies, on structures that it relaxed and DFT didn't, give 0.28 eV in this supercell. DFT has no energy for the saddle that limits the path, and each figure that it has comes from a run that broke down, so it is no result. For such a defect a potential can be much farther from DFT than for a simple ion in a salt. In the supercell the potential has 0.28 eV for the saddle that limits its own easiest path, and on the same structures, with no atom moved, a second potential, MACE-MPA-0, has 0.17 eV.", "The remaining notes are on the crystal's structure and ground state.", "The magnetic order is undecided, since the lowest states are too close to rank with confidence.", "The gap depends on the order: in r²SCAN and on the same k-points, another state, with opposed spins and no net moment, has a gap that is 0.07 eV wider.", "Without a U, the gap in r²SCAN of a compound with moments on an open d shell can be several times too narrow."]}, "run_times": {"this_calculation": ["The learned potential PET-OMat, relaxations and nudged elastic bands for an interstitial's hops (55 atoms, at least 10 paths, minima and saddles relaxed again with 325 atoms): 7.1 min on 16 vCPUs (Intel Xeon).", "The learned potential PET-OMat, finite-difference Hessian to precondition DFT's steps, 4 runs (55 atoms): 32 to 39 s each on 4 vCPUs (AMD EPYC), summing to 2.4 min.", "r²SCAN single point, 28 runs (55 atoms, 1 k-point, spin-polarised, charged cell): 18 to 32 s each on 4 vCPUs (AMD EPYC), summing to 10 min.", "Together these used 2.7 vCPU-hours."]}}